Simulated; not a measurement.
{"formula": "Zn3BeSe4", "space_group": "P-43m", "property": "point defect", "of": {"defect": "Li on Zn's site"}, "method": {"name": "r²SCAN supercell at one k-point, searched from several starting structures in PBEsol, corrected for its size, and set against HSE06's band edges", "program": "VASP 6.6.1, with our DFT code for the band edges and the permittivity, and pydefect 0.10.1 for the correction", "known_error": "Twenty-four acceptors' levels were 0.26 eV from measured ones on average, and mostly too deep, and localised holes were up to 0.8 eV too deep; formation energies were 0.5 eV off for Schottky and Frenkel pairs, nearly all in halides, and a like calculation of neutral oxygen vacancies was 0.8 eV off."}, "notes": ["The remaining notes are on the crystal's structure and ground state.", "The gap in r²SCAN is typically 20 to 30% too narrow, by our tests."], "caution": "Some of these results are doubtful; see the notes after them.", "structure": {"cell": {"a": 5.54}, "sites": [["Zn", "3c", 0, 0.5, 0.5], ["Be", "1a", 0, 0, 0], ["Se", "4e", 0.2367, 0.2367, 0.2367]], "relaxed_in": "r²SCAN", "starting_structure": "a calculated one, made by putting other elements into a structure from the Materials Project or the Crystallography Open Database and relaxing it with the learned potential PET-OMat"}, "values": {"host_band_gap_eV": 2.99, "stable_charges": [0, -1], "further_charges_may_be_stable": true, "transition_levels": [{"charges": "0/-1", "above_valence_band_eV": 0.24, "below_conduction_band_eV": 2.75}], "formation_energy_with_fermi_level_at_valence_band_top_eV": {"0": 1.02, "-1": 1.26}, "formation_energy_with_fermi_level_in_mid_gap_eV": -0.23, "growth_for_these_energies": {"favours_the_defect": "most", "chemical_potentials_from_elements_at_0_K_eV": {"Li": -2.14, "Zn": -1.7}, "in_equilibrium_with": ["the phases into which the crystal would decompose, in its place", "elemental Se", "solid ZnSe from the Materials Project", "solid Li₂Se from the Materials Project"]}, "unpaired_electrons": {"0": 1, "-1": 0}}, "ground_state": {"method": "r²SCAN", "program": "our DFT code", "energy_above_hull_meV_per_atom": 17, "magnetic_order": "none"}, "notes_on_the_results": {"notes": ["Charges from +3 to −1 were calculated, in a supercell of 48 atoms whose images lie 9.6 Å apart. There, at one mean-value k-point, away from Γ, VASP relaxed 14 defect structures with PBEsol, and then, with r²SCAN, the best at each charge that the defect held. A relaxation stops, often at its first step in the second functional, once it is predicted to gain under 4 meV more in the first or 8 meV in the second, and that gain is counted. One that runs out of steps may have up to 50 meV left. The size correction (after Kumagai and Oba) uses a static permittivity of 9.0.", "Aligned by the mean electrostatic potential, HSE06's valence-band top lies 0.33 eV below r²SCAN's, and its conduction-band bottom 0.18 eV above r²SCAN's, whose gap is 2.48 eV with the supercell's settings. Unless it is said below, a deep level stays put while those edges move, so its depth changes by that edge's shift.", "At the level (0/−1) the hole is localised on a single Se (one with 1 Be, 1 Li and 2 Zn neighbours). Its energy is taken from the orbital that it empties, in the distorted cell with that orbital filled, since r²SCAN would spread it out, and moves with the valence-band top from r²SCAN to HSE06. In our tests holes that spread this far over their neighbours came out 0.2 to 0.3 eV too deep in a cell of the usual size. So this acceptor may really be shallow. It isn't known whether the defect can turn positive, since no starting structure put a second hole into the first one's distortion.", "At a charge of −1, it has 4 Se at 2.46 Å, where Zn had 4 Se at 2.44 Å. At a charge of 0 the defect has the localised hole. 43% of its orbital is on one Se, with 21% in all on three more Se nearby. The first Se's bond to Be, of 2.22 Å, lengthens by 0.04 Å, its 2 bonds to Zn, of 2.41 Å, lengthen by 0.06 Å, and its bond to Li, of 2.46 Å, lengthens by 0.24 Å. The Se moves 0.20 Å relative to those neighbours.", "These energies put the crystal 17 meV per atom above its competing phases of other formulas, which is within the functional's error, so it is taken as level with them, which narrows the chemical potentials' range or fixes them.", "The following capture's numbers are only for information, and aren't settled, since the carrier is loosely trapped, and in GaN such a one's emission came out 0.8 eV too low. At a charge of 0 the defect can capture an electron from the conduction-band bottom, which frees 2.75 eV. The atoms then move, by 2.4 amu^½ Å in mass-weighted distance, and give 0.31 eV to phonons, so the emission peaks at 2.43 eV. Of that relaxation, 0.10 eV is the correction for the cell's size, mostly for the ions' polarisation beyond it. The motion and its forces are only those within the cell. By the forces that set off that motion, the phonons' mean energy is 35 meV, and so the Huang–Rhys factor is 9.0. That makes the band 0.25 eV wide at half its height in the cold, and 0.32 eV at 300 K. The two states' parabolas cross 4.7 eV up, which is the classical barrier to capture without light. Any error in HSE06's gap passes into these energies.", "With the Fermi level less than 1.73 eV below the conduction-band bottom its energy is below zero, so it would form until it had pushed the Fermi level back.", "Only the nearest neighbours are listed, so longer bonds may be left out. HSE06 often makes so wide a gap too narrow, by a few tenths of an eV or, in the widest, by over 2 eV, so levels may lie further from one edge or both than is given, and one just inside the true gap may be missed. The edges' error also passes into the formation energies of charged states, and of those with a shallow or localised carrier."]}, "run_times": {"this_property": ["Our DFT code, r²SCAN single point (8 atoms, 54 k-points): 6 s on 4 vCPUs (AMD EPYC).", "Our DFT code, HSE06 single point (8 atoms, 54 k-points): 13 s on 16 vCPUs (AMD EPYC).", "Our DFT code, r²SCAN single point with band energies (8 atoms, 108 k-points, bands at 4 k-points): 8 s on 4 vCPUs (AMD EPYC).", "Our DFT code, r²SCAN DFPT Γ-point phonons, permittivity and Born charges with their ground state (8 atoms, 5×5×5 k-mesh, further k-points of its own for the field's response): 22 s on 16 vCPUs (AMD EPYC).", "pydefect, finite-size charge corrections, 17 runs: 2 to 5 s each on 4 vCPUs (AMD EPYC), summing to 63 s.", "Its runs, timed or not, include those on the perfect crystal, and any on an element, but not those behind its hull of competing phases."]}}